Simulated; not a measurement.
{"formula": "K2LiInF6", "space_group": "Fm-3m", "property": "relaxed structure and formation energy", "method": {"name": "r²SCAN", "program": "dft", "known_error": "On oxides and halides in our tests, it missed measured formation enthalpies by 0.07 eV per atom and volumes by 1% on average. Its competing phases and elements may have used any of our builds. Put on one zero, their energies agreed within 0.13 meV per atom in nine of ten, but about one magnetic run in fifty ended in another state."}, "notes": ["A learned potential took the relaxation's first steps, and DFT finished it. No distortion of lower symmetry was looked for, except any that an order of spins or orbitals brings, so the crystal may be unstable against one.", "The hull is built from a list of measured and predicted phases of these elements, in the same method. Most of those were relaxed by a learned potential and then loosely by DFT, which in a few left the potential's cell as it was.", "The formation energy is relative to bcc K, bcc Li, tetragonal In and F₂ molecules.", "Our list of phases has no other structure of this formula, so none was compared.", "The relaxed crystal is itself among the listed phases, one from the Materials Project.", "The gap of a halide in r²SCAN is typically 25 to 35% too narrow, by our tests."], "structure": {"cell": {"a": 8.207}, "sites": [["K", "8c", 0.25, 0.25, 0.25], ["Li", "4a", 0, 0, 0], ["In", "4b", 0.5, 0.5, 0.5], ["F", "24e", 0.2477, 0, 0]], "relaxed_in": "r²SCAN", "before_relaxation": {"source": "a calculated one from the Materials Project", "space_group": "Fm-3m", "cell": {"a": 8.397}, "sites": [["K", "8c", 0.25, 0.25, 0.25], ["Li", "4a", 0, 0, 0], ["In", "4b", 0.5, 0.5, 0.5], ["F", "24e", 0.2494, 0, 0]]}}, "values": {"formation_energy_eV_per_atom": -3.032, "energy_above_hull_meV_per_atom": 0, "cohesive_energy_eV_per_atom": 4.13, "band_gap_eV": 6.54, "gap_is_direct": true, "least_direct_gap_eV": 6.54, "density_g_per_cm3": 3.77, "volume_Å3_per_atom": 13.82, "magnetic_order": "none", "dimensions_of_bonding": 3, "is_polar": false, "nearest_neighbours_Å": {"Li–F": 2.03, "In–F": 2.07, "K–F": 2.9}, "neighbours": {"K": "12 F at 2.90 Å [KF₁₂ cuboctahedron]", "Li": "6 F at 2.03 Å [LiF₆ octahedron]", "In": "6 F at 2.07 Å [InF₆ octahedron]", "F": "1 Li at 2.03 Å, 1 In at 2.07 Å and 4 K at 2.90 Å"}, "shortest_distances_of_other_pairs_Å": {"K–Li": 3.55, "K–In": 3.55}, "lowest_mixture_of_other_formulas": [{"formula": "K2InF5", "space_group": "Pnma", "share_of_atoms": 0.8, "formation_energy_eV_per_atom": -2.983, "structure_is_by_analogy": true}, {"formula": "LiF", "space_group": "Fm-3m", "share_of_atoms": 0.2, "formation_energy_eV_per_atom": -3.171, "structure_is_from": "the Materials Project"}], "energy_above_that_mixture_meV_per_atom": -11}, "notes_on_the_results": {"notes": ["Through its 6 F, Li shares corners with 6 In. Through its 6 F, In shares corners with 6 Li. That count leaves out K.", "No moments survive from a start with parallel spins.", "The band gap is direct, at Γ."]}, "run_times": {"relaxation_and_ground_state": ["The learned potential PET-MAD, first guess at the structure, which DFT may not use (10 atoms): 10 s on 4 vCPUs (Intel Xeon).", "r²SCAN single point, 2 runs (10 atoms): 4 s (7×7×7 k-mesh) and 11 s (4×4×4 k-mesh, spin-polarised) on 4 vCPUs (Intel Xeon).", "r²SCAN relaxation (10 atoms, 4×4×4 k-mesh, 2 steps): 5 s on 4 vCPUs (Intel Xeon 6975P-C).", "r²SCAN single point with band energies, 2 runs (10 atoms, 4×4×4 k-mesh): 6 s (bands at 2 k-points) and 7 s (bands at 32 k-points) on 4 vCPUs (Intel Xeon).", "Together these used 2.9 vCPU-minutes."]}}